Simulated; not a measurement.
{"formula": "Hf2CuB2", "space_group": "Cmmm", "property": "orbital make-up of the electronic states", "method": {"name": "r²SCAN, with Löwdin's projections of the states", "program": "our DFT code", "known_error": "In our tests on 61 crystals, our DFT code and VASP agreed within 0.05 eV on a centre and 1 point on a share nine times in ten, but another choice of orbitals often changes a share by 10 to 60% of itself, and typically moves a centre by 0.1 eV, or by 0.3 for an early metal's d and 0.7 for a metal's p."}, "notes": ["Our DFT code projects the states on free atoms' orbitals, made orthogonal by Löwdin's method, and our own script averages over energy, so counts and shares are approximate.", "A shell's centre is the mean energy of the middle 80% of its filled states, over all its element's atoms, and its marks are the means around their 10% and 90% points. Its count includes its share of the bonds, so a formally empty shell has one too.", "Energies are from the Fermi level, and states are counted down to −12 eV, or −17 for Hf 5d and B 2p. A shell may have gaps between its marks, so its centre is a mean and needn't be a level. Weight in a distant band can pull a mark far out, and the centre too.", "Densities of states are of both spins, and are converged to about 5%, except beside narrow peaks and in dips. Those at the Fermi level are averaged over about 0.1 eV, so beside a steep edge they take in its tail.", "The rest of the states lies in shells that aren't named, such as most elements' outer s, or in no orbital, as between the atoms. Most metals' empty p shells aren't projected on, so their neighbours' counts and shares take in part of that weight.", "These states are calculated without spin–orbit coupling, which would split Hf 5d."], "structure": {"cell": {"a": 3.135, "b": 11.626, "c": 3.473}, "sites": [["Hf", "4i", 0, 0.1363, 0], ["Cu", "2c", 0.5, 0, 0.5], ["B", "4j", 0, 0.287, 0.5]], "relaxed_in": "r²SCAN", "starting_structure": "a calculated one from the Open Quantum Materials Database"}, "values": {"filled_shells": {"Hf 5d": {"electrons_per_atom": 3.1, "centre_eV": -2.62, "lower_mark_eV": -7.0, "upper_mark_eV": -0.4}, "Cu 3d": {"electrons_per_atom": 9.6, "centre_eV": -3.28, "lower_mark_eV": -4.0, "upper_mark_eV": -2.3}, "B 2p": {"electrons_per_atom": 2.6, "centre_eV": -3.93, "lower_mark_eV": -8.1, "upper_mark_eV": -1.2}}, "states_at_the_fermi_level_per_eV_per_atom": 0.35, "mean_states_per_eV_per_atom_in_ranges_from_the_fermi_level": {"−1.5 to 0 eV": 0.53, "−0.3 to 0 eV": 0.37, "0 to 0.3 eV": 0.36, "0 to 1.5 eV": 0.25}, "shares_at_the_fermi_level_percent": {"Hf 5d": 66, "B 2p": 14, "Cu 3d": 10, "the rest": 10}, "states_at_the_fermi_level_per_eV_per_atom_of_its_element": {"Hf 5d": 0.58, "Cu 3d": 0.17, "B 2p": 0.12}}, "ground_state": {"method": "r²SCAN", "program": "our DFT code", "energy_above_hull_meV_per_atom": 40, "magnetic_order": "none"}, "notes_on_the_results": {"notes": ["Within 1.5 eV of the Fermi level the density of states, per eV and atom and averaged over about 0.1 eV, is highest (0.75) at −0.70 eV. It stays above half of that from −1.43 to −0.18 eV. Within 1.5 eV of the Fermi level it is lowest (0.16) at +1.10 eV."]}, "run_times": {"this_property": ["Our DFT code, r²SCAN single point with density of states (5 atoms, 1,440 k-points, 9,196-point k-mesh for the density of states): 23 s on 16 vCPUs (AMD EPYC)."]}}